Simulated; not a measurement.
{"series": "A molecule breaks one of a surface atom's bonds (the etchant: H₂O; the proton's relay: H₂O; the atom's end groups: H; the atom's bonds to the solid: 3; the kind of bond: an end group's)", "what_changes": "the surface and its site", "about": "These values are gathered from the members' own records, and the series may have further members that aren't given here. A pair of members is compared in the methods that have both. The methods disagree on it if two put it in opposite orders, each by more than any stated margin, and it's otherwise too close to tell if one is within that margin. Signs are counted likewise. A percentage is null where the mean size is within the margin. Agreement between methods doesn't show that they're right.", "quantities": [{"quantity": "the barrier from the lowest earlier minimum on the surface to the saddle, in eV", "methods_and_checks": ["Plane-wave PAW DFT on slabs in the DFT code, with no zero-point terms. A learned potential proposed the structures, r²SCAN+rVV10 converged them, and any other method is a single point on those. Where 17 saddles from the same search were set against experiments, mostly for small molecules on silicon and metals, r²SCAN+rVV10's energy from the gas was off by 0.38 eV on average (70% of their mean size), and too low in 16. Against seven measured activation energies of eliminations from silanes, halodisilanes and germanes in the gas, r²SCAN+rVV10 with zero-point terms was off by 0.18 eV on average (8%), and missed our mark on the changes between like reactions (0.28 eV off, or about 100% of their mean size). On those molecules ωB97M-V (7%) and CCSD(T) (5%) met our marks. The highest step of one atom's removal didn't predict the measured activation energies of eight whole etches of Si and SiO₂, and missed our mark. Three of those, all by halogens or their atoms, had a stage for which no path to a stable product was found, and the other five were off by 0.8 eV on average (about 80%). RPBE has no dispersion term, so can put a state that dispersion binds, as it does a large adsorbed molecule, far too high. The methods' agreement is therefore also counted without it. A value “on a cluster” is a hybrid's on the slab, corrected to the named method on a cluster that is cut from it, and so isn't independent of that hybrid's."], "members": [{"member": "Si(100)-(2×1), with one H on each dimer atom; site 1; (*Si)₂(*SiH)SiH; bond to H", "note": "Its own record lists a doubt.", "r²SCAN+rVV10": 1.2, "CCSD(T) on a cluster": 1.66, "HSE06-D3(BJ)": 1.29, "rev-vdW-DF2": 1.15, "RPBE": 1.26, "ωB97M-V": 1.57}, {"member": "Si(111), with one H on each top Si atom; site 1; (*Si)₃SiH; bond to H", "r²SCAN+rVV10": 1.13, "CCSD(T) on a cluster": 1.57, "HSE06-D3(BJ)": 1.26, "rev-vdW-DF2": 1.12, "RPBE": 1.44, "ωB97M-V": 1.47}, {"member": "Si₀.₅Ge₀.₅(100)-(2×1), with one H on each dimer atom; site 1; (*Ge)₂(*SiH)GeH; bond to H", "note": "Its own record lists a doubt.", "r²SCAN+rVV10": 1.69, "CCSD(T) on a cluster": 2.28, "HSE06-D3(BJ)": 1.81, "rev-vdW-DF2": 1.54, "RPBE": 1.55, "ωB97M-V": 2.18}, {"member": "Si₀.₅Ge₀.₅(100)-(2×1), with one H on each dimer atom; site 2; (*Ge)(*GeH)(*Si)SiH; bond to H", "note": "Its own record lists a doubt.", "r²SCAN+rVV10": 1.1, "CCSD(T) on a cluster": 1.53, "HSE06-D3(BJ)": 1.19, "rev-vdW-DF2": 1.03, "RPBE": 1.18, "ωB97M-V": 1.46}], "agreement": {"margin": 0.03, "all methods but CCSD(T) on a cluster and RPBE": {"on_each_member's_sign": {"agree": 4, "disagree": 0}, "on_each_pair's_order": {"agree": 4, "disagree": 0, "too_close_to_tell": 2}}, "all methods": {"on_each_member's_sign": {"agree": 4, "disagree": 0}, "on_each_pair's_order": {"agree": 4, "disagree": 1, "too_close_to_tell": 1}}, "HSE06-D3(BJ) against r²SCAN+rVV10": {"on_each_member's_sign": {"agree": 4, "disagree": 0}, "on_each_pair's_order": {"agree": 4, "disagree": 0, "too_close_to_tell": 2}, "mean_difference": 0.108, "mean_absolute_difference_as_percent_of_the_mean_size": 8.4, "mean_absolute_difference_in_changes_between_members_as_percent_of_their_mean_size": 8.2}, "rev-vdW-DF2 against r²SCAN+rVV10": {"on_each_member's_sign": {"agree": 4, "disagree": 0}, "on_each_pair's_order": {"agree": 4, "disagree": 0, "too_close_to_tell": 2}, "mean_difference": -0.07, "mean_absolute_difference_as_percent_of_the_mean_size": 5.5, "mean_absolute_difference_in_changes_between_members_as_percent_of_their_mean_size": 23.9}, "ωB97M-V against r²SCAN+rVV10": {"on_each_member's_sign": {"agree": 4, "disagree": 0}, "on_each_pair's_order": {"agree": 5, "disagree": 0, "too_close_to_tell": 1}, "mean_difference": 0.39, "mean_absolute_difference_as_percent_of_the_mean_size": 30.5, "mean_absolute_difference_in_changes_between_members_as_percent_of_their_mean_size": 25.0}, "CCSD(T) on a cluster against r²SCAN+rVV10": {"on_each_member's_sign": {"agree": 4, "disagree": 0}, "on_each_pair's_order": {"agree": 5, "disagree": 0, "too_close_to_tell": 1}, "mean_difference": 0.48, "mean_absolute_difference_as_percent_of_the_mean_size": 37.5, "mean_absolute_difference_in_changes_between_members_as_percent_of_their_mean_size": 27.2}, "RPBE against r²SCAN+rVV10": {"on_each_member's_sign": {"agree": 4, "disagree": 0}, "on_each_pair's_order": {"agree": 4, "disagree": 1, "too_close_to_tell": 1}, "mean_difference": 0.0775, "mean_absolute_difference_as_percent_of_the_mean_size": 11.5, "mean_absolute_difference_in_changes_between_members_as_percent_of_their_mean_size": 74.5}}}, {"quantity": "the largest rise on the whole way from the reactants to the products, any desorption included, in eV", "methods_and_checks": ["Plane-wave PAW DFT on slabs in the DFT code, with no zero-point terms. A learned potential proposed the structures, r²SCAN+rVV10 converged them, and any other method is a single point on those. Where 17 saddles from the same search were set against experiments, mostly for small molecules on silicon and metals, r²SCAN+rVV10's energy from the gas was off by 0.38 eV on average (70% of their mean size), and too low in 16. Against seven measured activation energies of eliminations from silanes, halodisilanes and germanes in the gas, r²SCAN+rVV10 with zero-point terms was off by 0.18 eV on average (8%), and missed our mark on the changes between like reactions (0.28 eV off, or about 100% of their mean size). On those molecules ωB97M-V (7%) and CCSD(T) (5%) met our marks. The highest step of one atom's removal didn't predict the measured activation energies of eight whole etches of Si and SiO₂, and missed our mark. Three of those, all by halogens or their atoms, had a stage for which no path to a stable product was found, and the other five were off by 0.8 eV on average (about 80%). RPBE has no dispersion term, so can put a state that dispersion binds, as it does a large adsorbed molecule, far too high. The methods' agreement is therefore also counted without it. A value “on a cluster” is a hybrid's on the slab, corrected to the named method on a cluster that is cut from it, and so isn't independent of that hybrid's."], "members": [{"member": "Si(100)-(2×1), with one H on each dimer atom; site 1; (*Si)₂(*SiH)SiH; bond to H", "note": "Its own record lists a doubt.", "r²SCAN+rVV10": 1.2, "CCSD(T) on a cluster": 1.66, "HSE06-D3(BJ)": 1.29, "rev-vdW-DF2": 1.15, "RPBE": 1.39, "ωB97M-V": 1.57}, {"member": "Si(111), with one H on each top Si atom; site 1; (*Si)₃SiH; bond to H", "r²SCAN+rVV10": 1.13, "CCSD(T) on a cluster": 1.57, "HSE06-D3(BJ)": 1.26, "rev-vdW-DF2": 1.12, "RPBE": 1.48, "ωB97M-V": 1.47}, {"member": "Si₀.₅Ge₀.₅(100)-(2×1), with one H on each dimer atom; site 1; (*Ge)₂(*SiH)GeH; bond to H", "note": "Its own record lists a doubt.", "r²SCAN+rVV10": 1.69, "CCSD(T) on a cluster": 2.28, "HSE06-D3(BJ)": 1.81, "rev-vdW-DF2": 1.54, "RPBE": 1.68, "ωB97M-V": 2.18}, {"member": "Si₀.₅Ge₀.₅(100)-(2×1), with one H on each dimer atom; site 2; (*Ge)(*GeH)(*Si)SiH; bond to H", "note": "Its own record lists a doubt.", "r²SCAN+rVV10": 1.1, "CCSD(T) on a cluster": 1.53, "HSE06-D3(BJ)": 1.19, "rev-vdW-DF2": 1.03, "RPBE": 1.3, "ωB97M-V": 1.46}], "agreement": {"margin": 0.03, "all methods but CCSD(T) on a cluster and RPBE": {"on_each_member's_sign": {"agree": 4, "disagree": 0}, "on_each_pair's_order": {"agree": 4, "disagree": 0, "too_close_to_tell": 2}}, "all methods": {"on_each_member's_sign": {"agree": 4, "disagree": 0}, "on_each_pair's_order": {"agree": 4, "disagree": 1, "too_close_to_tell": 1}}, "HSE06-D3(BJ) against r²SCAN+rVV10": {"on_each_member's_sign": {"agree": 4, "disagree": 0}, "on_each_pair's_order": {"agree": 4, "disagree": 0, "too_close_to_tell": 2}, "mean_difference": 0.108, "mean_absolute_difference_as_percent_of_the_mean_size": 8.4, "mean_absolute_difference_in_changes_between_members_as_percent_of_their_mean_size": 8.2}, "rev-vdW-DF2 against r²SCAN+rVV10": {"on_each_member's_sign": {"agree": 4, "disagree": 0}, "on_each_pair's_order": {"agree": 4, "disagree": 0, "too_close_to_tell": 2}, "mean_difference": -0.07, "mean_absolute_difference_as_percent_of_the_mean_size": 5.5, "mean_absolute_difference_in_changes_between_members_as_percent_of_their_mean_size": 23.9}, "ωB97M-V against r²SCAN+rVV10": {"on_each_member's_sign": {"agree": 4, "disagree": 0}, "on_each_pair's_order": {"agree": 5, "disagree": 0, "too_close_to_tell": 1}, "mean_difference": 0.39, "mean_absolute_difference_as_percent_of_the_mean_size": 30.5, "mean_absolute_difference_in_changes_between_members_as_percent_of_their_mean_size": 25.0}, "CCSD(T) on a cluster against r²SCAN+rVV10": {"on_each_member's_sign": {"agree": 4, "disagree": 0}, "on_each_pair's_order": {"agree": 5, "disagree": 0, "too_close_to_tell": 1}, "mean_difference": 0.48, "mean_absolute_difference_as_percent_of_the_mean_size": 37.5, "mean_absolute_difference_in_changes_between_members_as_percent_of_their_mean_size": 27.2}, "RPBE against r²SCAN+rVV10": {"on_each_member's_sign": {"agree": 4, "disagree": 0}, "on_each_pair's_order": {"agree": 4, "disagree": 1, "too_close_to_tell": 1}, "mean_difference": 0.182, "mean_absolute_difference_as_percent_of_the_mean_size": 14.6, "mean_absolute_difference_in_changes_between_members_as_percent_of_their_mean_size": 59.2}}}, {"quantity": "the saddle's energy from the gas, in eV", "methods_and_checks": ["Plane-wave PAW DFT on slabs in the DFT code, with no zero-point terms. A learned potential proposed the structures, r²SCAN+rVV10 converged them, and any other method is a single point on those. Where 17 saddles from the same search were set against experiments, mostly for small molecules on silicon and metals, r²SCAN+rVV10's energy from the gas was off by 0.38 eV on average (70% of their mean size), and too low in 16. Against seven measured activation energies of eliminations from silanes, halodisilanes and germanes in the gas, r²SCAN+rVV10 with zero-point terms was off by 0.18 eV on average (8%), and missed our mark on the changes between like reactions (0.28 eV off, or about 100% of their mean size). On those molecules ωB97M-V (7%) and CCSD(T) (5%) met our marks. The highest step of one atom's removal didn't predict the measured activation energies of eight whole etches of Si and SiO₂, and missed our mark. Three of those, all by halogens or their atoms, had a stage for which no path to a stable product was found, and the other five were off by 0.8 eV on average (about 80%). RPBE has no dispersion term, so can put a state that dispersion binds, as it does a large adsorbed molecule, far too high. The methods' agreement is therefore also counted without it. A value “on a cluster” is a hybrid's on the slab, corrected to the named method on a cluster that is cut from it, and so isn't independent of that hybrid's."], "members": [{"member": "Si(100)-(2×1), with one H on each dimer atom; site 1; (*Si)₂(*SiH)SiH; bond to H", "note": "Its own record lists a doubt.", "r²SCAN+rVV10": 0.54, "CCSD(T) on a cluster": 1.01, "HSE06-D3(BJ)": 0.7, "rev-vdW-DF2": 0.59, "RPBE": 1.39, "ωB97M-V": 0.89}, {"member": "Si(111), with one H on each top Si atom; site 1; (*Si)₃SiH; bond to H", "r²SCAN+rVV10": 0.63, "CCSD(T) on a cluster": 1.12, "HSE06-D3(BJ)": 0.8, "rev-vdW-DF2": 0.68, "RPBE": 1.48, "ωB97M-V": 0.99}, {"member": "Si₀.₅Ge₀.₅(100)-(2×1), with one H on each dimer atom; site 1; (*Ge)₂(*SiH)GeH; bond to H", "note": "Its own record lists a doubt.", "r²SCAN+rVV10": 1.03, "CCSD(T) on a cluster": 1.64, "HSE06-D3(BJ)": 1.23, "rev-vdW-DF2": 1.01, "RPBE": 1.68, "ωB97M-V": 1.51}, {"member": "Si₀.₅Ge₀.₅(100)-(2×1), with one H on each dimer atom; site 2; (*Ge)(*GeH)(*Si)SiH; bond to H", "note": "Its own record lists a doubt.", "r²SCAN+rVV10": 0.43, "CCSD(T) on a cluster": 0.89, "HSE06-D3(BJ)": 0.6, "rev-vdW-DF2": 0.48, "RPBE": 1.3, "ωB97M-V": 0.78}], "agreement": {"margin": 0.03, "all methods but CCSD(T) on a cluster and RPBE": {"on_each_member's_sign": {"agree": 4, "disagree": 0}, "on_each_pair's_order": {"agree": 6, "disagree": 0}}, "all methods": {"on_each_member's_sign": {"agree": 4, "disagree": 0}, "on_each_pair's_order": {"agree": 6, "disagree": 0}}, "HSE06-D3(BJ) against r²SCAN+rVV10": {"on_each_member's_sign": {"agree": 4, "disagree": 0}, "on_each_pair's_order": {"agree": 6, "disagree": 0}, "mean_difference": 0.175, "mean_absolute_difference_as_percent_of_the_mean_size": 26.6, "mean_absolute_difference_in_changes_between_members_as_percent_of_their_mean_size": 6.3}, "rev-vdW-DF2 against r²SCAN+rVV10": {"on_each_member's_sign": {"agree": 4, "disagree": 0}, "on_each_pair's_order": {"agree": 6, "disagree": 0}, "mean_difference": 0.0325, "mean_absolute_difference_as_percent_of_the_mean_size": 6.5, "mean_absolute_difference_in_changes_between_members_as_percent_of_their_mean_size": 11.1}, "ωB97M-V against r²SCAN+rVV10": {"on_each_member's_sign": {"agree": 4, "disagree": 0}, "on_each_pair's_order": {"agree": 6, "disagree": 0}, "mean_difference": 0.385, "mean_absolute_difference_as_percent_of_the_mean_size": 58.6, "mean_absolute_difference_in_changes_between_members_as_percent_of_their_mean_size": 21.2}, "CCSD(T) on a cluster against r²SCAN+rVV10": {"on_each_member's_sign": {"agree": 4, "disagree": 0}, "on_each_pair's_order": {"agree": 6, "disagree": 0}, "mean_difference": 0.507, "mean_absolute_difference_as_percent_of_the_mean_size": 77.2, "mean_absolute_difference_in_changes_between_members_as_percent_of_their_mean_size": 24.9}, "RPBE against r²SCAN+rVV10": {"on_each_member's_sign": {"agree": 4, "disagree": 0}, "on_each_pair's_order": {"agree": 6, "disagree": 0}, "mean_difference": 0.805, "mean_absolute_difference_as_percent_of_the_mean_size": 122.4, "mean_absolute_difference_in_changes_between_members_as_percent_of_their_mean_size": 34.9}}}, {"quantity": "the adsorption energy, in eV", "methods_and_checks": ["Plane-wave PAW DFT on slabs in the DFT code, with no zero-point terms. A learned potential proposed the structures, r²SCAN+rVV10 converged them, and any other method is a single point on those. Where 17 saddles from the same search were set against experiments, mostly for small molecules on silicon and metals, r²SCAN+rVV10's energy from the gas was off by 0.38 eV on average (70% of their mean size), and too low in 16. Against seven measured activation energies of eliminations from silanes, halodisilanes and germanes in the gas, r²SCAN+rVV10 with zero-point terms was off by 0.18 eV on average (8%), and missed our mark on the changes between like reactions (0.28 eV off, or about 100% of their mean size). On those molecules ωB97M-V (7%) and CCSD(T) (5%) met our marks. The highest step of one atom's removal didn't predict the measured activation energies of eight whole etches of Si and SiO₂, and missed our mark. Three of those, all by halogens or their atoms, had a stage for which no path to a stable product was found, and the other five were off by 0.8 eV on average (about 80%). RPBE has no dispersion term, so can put a state that dispersion binds, as it does a large adsorbed molecule, far too high. The methods' agreement is therefore also counted without it. A value “on a cluster” is a hybrid's on the slab, corrected to the named method on a cluster that is cut from it, and so isn't independent of that hybrid's."], "members": [{"member": "Si(100)-(2×1), with one H on each dimer atom; site 1; (*Si)₂(*SiH)SiH; bond to H", "note": "Its own record lists a doubt.", "r²SCAN+rVV10": -0.66, "CCSD(T) on a cluster": -0.65, "HSE06-D3(BJ)": -0.59, "rev-vdW-DF2": -0.56, "RPBE": 0.13, "ωB97M-V": -0.68}, {"member": "Si(111), with one H on each top Si atom; site 1; (*Si)₃SiH; bond to H", "r²SCAN+rVV10": -0.49, "CCSD(T) on a cluster": -0.46, "HSE06-D3(BJ)": -0.46, "rev-vdW-DF2": -0.44, "RPBE": 0.04, "ωB97M-V": -0.48}, {"member": "Si₀.₅Ge₀.₅(100)-(2×1), with one H on each dimer atom; site 1; (*Ge)₂(*SiH)GeH; bond to H", "note": "Its own record lists a doubt.", "r²SCAN+rVV10": -0.66, "CCSD(T) on a cluster": -0.64, "HSE06-D3(BJ)": -0.58, "rev-vdW-DF2": -0.54, "RPBE": 0.13}, {"member": "Si₀.₅Ge₀.₅(100)-(2×1), with one H on each dimer atom; site 2; (*Ge)(*GeH)(*Si)SiH; bond to H", "note": "Its own record lists a doubt.", "CCSD(T) on a cluster": -0.64, "HSE06-D3(BJ)": -0.59, "rev-vdW-DF2": -0.55, "RPBE": 0.11, "ωB97M-V": -0.68}]}, {"quantity": "the reaction energy, in eV", "methods_and_checks": ["Plane-wave PAW DFT on slabs in the DFT code, with no zero-point terms. A learned potential proposed the structures, r²SCAN+rVV10 converged them, and any other method is a single point on those. Where 17 saddles from the same search were set against experiments, mostly for small molecules on silicon and metals, r²SCAN+rVV10's energy from the gas was off by 0.38 eV on average (70% of their mean size), and too low in 16. Against seven measured activation energies of eliminations from silanes, halodisilanes and germanes in the gas, r²SCAN+rVV10 with zero-point terms was off by 0.18 eV on average (8%), and missed our mark on the changes between like reactions (0.28 eV off, or about 100% of their mean size). On those molecules ωB97M-V (7%) and CCSD(T) (5%) met our marks. The highest step of one atom's removal didn't predict the measured activation energies of eight whole etches of Si and SiO₂, and missed our mark. Three of those, all by halogens or their atoms, had a stage for which no path to a stable product was found, and the other five were off by 0.8 eV on average (about 80%). RPBE has no dispersion term, so can put a state that dispersion binds, as it does a large adsorbed molecule, far too high. The methods' agreement is therefore also counted without it. A value “on a cluster” is a hybrid's on the slab, corrected to the named method on a cluster that is cut from it, and so isn't independent of that hybrid's."], "members": [{"member": "Si(100)-(2×1), with one H on each dimer atom; site 1; (*Si)₂(*SiH)SiH; bond to H", "note": "Its own record lists a doubt.", "r²SCAN+rVV10": -0.6, "CCSD(T) on a cluster": -0.52, "HSE06-D3(BJ)": -0.46, "rev-vdW-DF2": -0.58, "RPBE": -0.39, "ωB97M-V": -0.53}, {"member": "Si(111), with one H on each top Si atom; site 1; (*Si)₃SiH; bond to H", "r²SCAN+rVV10": -0.61, "CCSD(T) on a cluster": -0.53, "HSE06-D3(BJ)": -0.47, "rev-vdW-DF2": -0.59, "RPBE": -0.38, "ωB97M-V": -0.54}, {"member": "Si₀.₅Ge₀.₅(100)-(2×1), with one H on each dimer atom; site 1; (*Ge)₂(*SiH)GeH; bond to H", "note": "Its own record lists a doubt.", "r²SCAN+rVV10": 0.0, "CCSD(T) on a cluster": 0.1, "HSE06-D3(BJ)": 0.13, "rev-vdW-DF2": -0.03, "RPBE": 0.11, "ωB97M-V": 0.1}, {"member": "Si₀.₅Ge₀.₅(100)-(2×1), with one H on each dimer atom; site 2; (*Ge)(*GeH)(*Si)SiH; bond to H", "note": "Its own record lists a doubt.", "r²SCAN+rVV10": -0.62, "CCSD(T) on a cluster": -0.55, "HSE06-D3(BJ)": -0.48, "rev-vdW-DF2": -0.6, "RPBE": -0.41, "ωB97M-V": -0.55}], "agreement": {"margin": 0.03, "all methods but CCSD(T) on a cluster and RPBE": {"on_each_member's_sign": {"agree": 3, "disagree": 0, "too_close_to_tell": 1}, "on_each_pair's_order": {"agree": 3, "disagree": 0, "too_close_to_tell": 3}}, "all methods": {"on_each_member's_sign": {"agree": 3, "disagree": 0, "too_close_to_tell": 1}, "on_each_pair's_order": {"agree": 3, "disagree": 0, "too_close_to_tell": 3}}, "HSE06-D3(BJ) against r²SCAN+rVV10": {"on_each_member's_sign": {"agree": 3, "disagree": 0, "too_close_to_tell": 1}, "on_each_pair's_order": {"agree": 3, "disagree": 0, "too_close_to_tell": 3}, "mean_difference": 0.138, "mean_absolute_difference_as_percent_of_the_mean_size": 30.1, "mean_absolute_difference_in_changes_between_members_as_percent_of_their_mean_size": 1.6}, "rev-vdW-DF2 against r²SCAN+rVV10": {"on_each_member's_sign": {"agree": 3, "disagree": 0, "too_close_to_tell": 1}, "on_each_pair's_order": {"agree": 3, "disagree": 0, "too_close_to_tell": 3}, "mean_difference": 0.0075, "mean_absolute_difference_as_percent_of_the_mean_size": 4.9, "mean_absolute_difference_in_changes_between_members_as_percent_of_their_mean_size": 8.0}, "ωB97M-V against r²SCAN+rVV10": {"on_each_member's_sign": {"agree": 3, "disagree": 0, "too_close_to_tell": 1}, "on_each_pair's_order": {"agree": 3, "disagree": 0, "too_close_to_tell": 3}, "mean_difference": 0.0775, "mean_absolute_difference_as_percent_of_the_mean_size": 16.9, "mean_absolute_difference_in_changes_between_members_as_percent_of_their_mean_size": 4.8}, "CCSD(T) on a cluster against r²SCAN+rVV10": {"on_each_member's_sign": {"agree": 3, "disagree": 0, "too_close_to_tell": 1}, "on_each_pair's_order": {"agree": 3, "disagree": 0, "too_close_to_tell": 3}, "mean_difference": 0.0825, "mean_absolute_difference_as_percent_of_the_mean_size": 18.0, "mean_absolute_difference_in_changes_between_members_as_percent_of_their_mean_size": 4.8}, "RPBE against r²SCAN+rVV10": {"on_each_member's_sign": {"agree": 3, "disagree": 0, "too_close_to_tell": 1}, "on_each_pair's_order": {"agree": 3, "disagree": 0, "too_close_to_tell": 3}, "mean_difference": 0.19, "mean_absolute_difference_as_percent_of_the_mean_size": 41.5, "mean_absolute_difference_in_changes_between_members_as_percent_of_their_mean_size": 19.3}}}]}